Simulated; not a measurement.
{"material": "amorphous Al₇₃Y₁₇Sc₁₀ oxynitride with 36% N", "family": "amorphous high-κ oxides", "design": {"base": "Al", "second": "Y", "second_percent": 17, "third": "Sc", "third_percent": 10, "fourth": null, "fourth_percent": 0, "nitrogen": 36}, "nominal_atomic_percent": {"Al": 32.14, "N": 20.15, "O": 35.82, "Sc": 4.4, "Y": 7.49}, "method": "One cell of this glass, which learned potentials quenched from the melt and DFT then relaxed. One cell's values scatter about the glass's. Springs kept the hot anions from pairing. So fast a quench leaves more disorder than a real glass has, and the composition may really crystallise or unmix. VASP then calculated the cells in r²SCAN+rVV10 at one k-point, without spin. A cell counts as relaxed if no force is over 0.15 eV/Å. A learned potential proposes how the ions follow a strain or a field, and directions in which it slides are pinned. That can leave one cell's modulus a fifth too high. The moduli are Voigt's averages, an upper bound. Neighbours are counted within 1.32 times the cation's usual distance to its three nearest anions, and their means are over the cations. The mean bond length averages each kind of bond's median. The formation energy is from the elements' crystals and molecules, whose runs had their own cutoff and k-meshes, with no correction. The electrons' responses are plain r²SCAN's. The spectrum is of independent electrons on a finer mesh, with the empty bands raised by HSE06's shift. Tauc's line is fitted where α is 30,000 to 200,000 per cm, and no gap is given where it ends well below the cells' lowest transitions. The index is at 633 nm, from ε∞ in a finite field, with that spectrum's dispersion.", "check_against_measurements": {"summary": "Against measurements on dense films and bulk glasses of oxides and oxynitrides, this method's mean error, and its root-mean-square error in a change, were: density 1% low and 5% (45 cases); Young's modulus 18% low and 21% (29 cases); index 1% high and 3% (34 cases); dielectric constant κ 3% low and 37% (76 cases); Tauc gap 13% low and 23% (31 cases, and 1 with no value). Over amorphous materials of all sorts, they were 1% high and 2% for 50 bond lengths, and 1% high and 13% for 53 coordination numbers. No formation energy or thermal conductivity was compared.", "properties": {"density": {"bar": "met", "least_change_taken_as_resolved": "12%"}, "Young's modulus": {"bar": "missed, with an error in a change of 21% (23% among films), against a bar of 11% and 64% for predicting no change", "least_change_taken_as_resolved": "26%"}, "refractive index": {"bar": "missed, with an error in a change of 4.1% among films, against a bar of 3.5% and 19% for predicting no change", "least_change_taken_as_resolved": "7%"}, "dielectric constant κ": {"bar": "missed, with an error in a change of 37% (45% among films), against a bar of 15% and 90% for predicting no change", "least_change_taken_as_resolved": "57%"}, "Tauc gap": {"bar": "missed, with an error in a change of 23%, against a bar of 9% and 39% for predicting no change", "least_change_taken_as_resolved": "26%"}, "mean bond length": {"bar": "missed, with an error in a change of 2.7% among films, against a bar of 2% and 22% for predicting no change", "least_change_taken_as_resolved": "4%"}, "mean coordination number": {"bar": "missed, with an error in a change of 13% (15% among films), against a bar of 10% and 69% for predicting no change", "least_change_taken_as_resolved": "17%"}}}, "atoms_in_the_cell": {"Al": 32, "N": 20, "O": 36, "Sc": 4, "Y": 8}, "density_g_per_cm3": 3.558, "youngs_modulus_gpa": 159.469, "mean_coordination": 4.659, "mean_bond_length_angstrom": 1.989, "formation_energy_ev_per_atom": -2.657, "bulk_modulus_gpa": 126.766, "shear_modulus_gpa": 61.793, "failures": [], "structure_from_the_learned_potential": {"cubic_cell_side_angstrom": 10.69, "positions_angstrom": {"Al": [[4.534, 3.882, 0.391], [2.259, 9.064, 9.603], [8.055, 6.807, 2.8], [10.618, 10.207, 4.651], [2.824, 6.392, 4.619], [7.259, 2.642, 6.683], [3.139, 1.435, 3.73], [1.134, 0.089, 2.445], [7.951, 10.414, 6.503], [7.755, 9.9, 3.547], [10.501, 2.407, 0.234], [4.787, 2.747, 8.371], [5.3, 4.981, 6.175], [4.917, 1.591, 5.982], [10.364, 7.865, 0.248], [1.922, 3.938, 1.751], [6.648, 1.582, 0.3], [10.635, 7.379, 3.236], [4.09, 3.865, 3.711], [2.544, 4.263, 6.824], [5.857, 1.585, 2.898], [9.505, 5.008, 1.391], [8.68, 9.208, 8.694], [9.248, 1.699, 8.778], [6.87, 4.462, 1.79], [7.436, 4.039, 9.446], [4.027, 10.405, 1.22], [0.064, 9.887, 7.559], [4.015, 7.666, 6.989], [9.374, 0.007, 0.638], [5.537, 6.389, 9.195], [0.969, 2.849, 4.452]], "N": [[9.74, 6.851, 1.66], [0.214, 2.509, 9.11], [7.323, 8.953, 7.481], [9.08, 9.079, 10.473], [8.343, 3.12, 8.09], [5.025, 4.396, 2.118], [5.845, 3.037, 9.974], [9.248, 0.149, 7.861], [4.845, 2.281, 4.181], [3.617, 4.848, 5.306], [8.819, 10.43, 4.892], [5.547, 3.263, 6.815], [2.957, 10.649, 2.663], [1.318, 7.669, 10.25], [2.397, 3.125, 3.316], [0.561, 1.089, 3.971], [0.341, 0.76, 0.93], [5.145, 6.363, 7.405], [4.072, 1.047, 7.877], [0.23, 3.98, 1.036]], "O": [[3.215, 3.636, 8.369], [4.801, 8.853, 1.631], [6.664, 6.425, 1.572], [1.135, 6.515, 4.177], [6.837, 5.482, 5.391], [8.718, 1.575, 10.538], [1.242, 3.203, 6.19], [6.62, 10.668, 10.202], [5.159, 1.114, 1.318], [9.473, 5.466, 6.645], [3.433, 0.586, 5.276], [4.387, 5.578, 10.304], [8.257, 4.945, 2.825], [6.611, 0.912, 6.551], [7.271, 8.34, 3.065], [0.858, 9.592, 6.026], [8.125, 4.373, 0.388], [3.436, 8.659, 8.338], [2.568, 7.326, 6.106], [7.165, 5.701, 8.959], [3.179, 10.349, 10.411], [6.194, 0.014, 3.66], [7.164, 2.479, 2.02], [2.559, 5.595, 1.528], [1.328, 5.346, 7.713], [8.057, 2.874, 5.154], [2.883, 3.21, 0.33], [4.581, 9.132, 6.171], [10.225, 3.71, 4.021], [10.022, 8.263, 7.839], [1.451, 10.313, 8.514], [8.388, 10.671, 2.089], [3.998, 7.161, 3.6], [5.763, 8.011, 9.778], [9.223, 6.944, 4.298], [0.321, 9.168, 3.181]], "Sc": [[10.467, 3.874, 7.563], [2.912, 10.264, 6.87], [8.733, 4.799, 4.845], [4.461, 6.5, 1.748]], "Y": [[9.046, 1.875, 3.524], [2.087, 5.54, 10.004], [2.285, 1.585, 9.453], [4.468, 9.298, 3.917], [0.401, 6.983, 6.381], [7.526, 6.768, 7.037], [5.515, 9.87, 8.507], [6.855, 8.711, 0.784]]}}, "structure_relaxed_by_dft": {"cubic_cell_side_angstrom": 10.681, "positions_angstrom": {"Al": [[4.529, 3.88, 0.399], [2.26, 9.052, 9.592], [8.044, 6.803, 2.809], [10.611, 10.191, 4.641], [2.82, 6.386, 4.616], [7.248, 2.643, 6.682], [3.149, 1.43, 3.73], [1.136, 0.09, 2.438], [7.938, 10.408, 6.503], [7.753, 9.883, 3.55], [10.492, 2.41, 0.232], [4.779, 2.76, 8.362], [5.292, 4.984, 6.159], [4.898, 1.592, 5.991], [10.366, 7.858, 0.247], [1.917, 3.943, 1.758], [6.652, 1.581, 0.301], [10.63, 7.37, 3.222], [4.089, 3.859, 3.705], [2.54, 4.258, 6.813], [5.854, 1.586, 2.9], [9.494, 5.006, 1.387], [8.666, 9.204, 8.689], [9.234, 1.703, 8.777], [6.863, 4.468, 1.785], [7.434, 4.04, 9.438], [4.025, 10.392, 1.221], [0.061, 9.882, 7.549], [4.005, 7.657, 6.984], [9.366, 0.01, 0.637], [5.533, 6.385, 9.189], [0.971, 2.834, 4.436]], "N": [[9.722, 6.849, 1.657], [0.218, 2.518, 9.094], [7.309, 8.948, 7.478], [9.084, 9.073, 10.464], [8.336, 3.124, 8.085], [5.026, 4.386, 2.125], [5.841, 3.04, 9.966], [9.236, 0.155, 7.853], [4.84, 2.277, 4.191], [3.609, 4.838, 5.299], [8.816, 10.402, 4.899], [5.543, 3.275, 6.806], [2.958, 10.637, 2.664], [1.329, 7.644, 10.237], [2.402, 3.112, 3.306], [0.55, 1.082, 3.957], [0.345, 0.765, 0.923], [5.128, 6.348, 7.403], [4.061, 1.063, 7.854], [0.239, 3.993, 1.014]], "O": [[3.207, 3.654, 8.367], [4.793, 8.838, 1.624], [6.655, 6.416, 1.575], [1.133, 6.505, 4.165], [6.817, 5.496, 5.36], [8.706, 1.577, 10.536], [1.248, 3.184, 6.172], [6.627, 10.656, 10.194], [5.165, 1.101, 1.322], [9.457, 5.457, 6.639], [3.423, 0.58, 5.272], [4.391, 5.567, 10.296], [8.252, 4.945, 2.819], [6.603, 0.916, 6.555], [7.236, 8.322, 3.093], [0.862, 9.591, 6.018], [8.119, 4.372, 0.385], [3.43, 8.649, 8.329], [2.557, 7.304, 6.108], [7.163, 5.702, 8.954], [3.192, 10.334, 10.394], [6.204, 0.023, 3.666], [7.159, 2.482, 2.025], [2.573, 5.591, 1.537], [1.309, 5.329, 7.697], [8.054, 2.876, 5.159], [2.878, 3.212, 0.337], [4.57, 9.119, 6.162], [10.218, 3.702, 4.015], [10.01, 8.26, 7.828], [1.446, 10.303, 8.508], [8.383, 10.647, 2.087], [4.001, 7.151, 3.603], [5.754, 8.0, 9.783], [9.222, 6.942, 4.298], [0.317, 9.157, 3.165]], "Sc": [[10.461, 3.854, 7.533], [2.905, 10.25, 6.857], [8.722, 4.797, 4.835], [4.447, 6.512, 1.739]], "Y": [[9.03, 1.873, 3.518], [2.09, 5.505, 9.978], [2.284, 1.582, 9.452], [4.483, 9.281, 3.915], [0.384, 6.981, 6.365], [7.522, 6.773, 7.027], [5.5, 9.863, 8.51], [6.858, 8.699, 0.788]]}}, "run_times": ["melt and quench on the learned potential PET-MAD-S 1.6 (with VASP's single points, to correct its pressure), 6 runs (100 to 102 atoms): 2,816 to 7,094 s each on 4 vCPUs (AMD EPYC, Intel Xeon).", "r²SCAN+rVV10 relaxation in VASP, 6 runs (100 to 102 atoms): 302 to 825 s each on 16 vCPUs (AMD EPYC, Intel Xeon).", "r²SCAN response to a field in VASP, 4 runs (100 to 102 atoms): 666 to 1,658 s each on 16 vCPUs (AMD EPYC, Intel Xeon).", "r²SCAN+rVV10 force constants in VASP, 4 runs (100 to 102 atoms): 524 to 905 s each on 16 vCPUs (AMD EPYC, Intel Xeon).", "r²SCAN+rVV10 elastic constants in VASP, 6 runs (100 to 102 atoms): 597 to 1,675 s each on 16 vCPUs (AMD EPYC, Intel Xeon).", "HSE06 levels in VASP, 4 runs (100 to 102 atoms): 123 to 239 s each on 16 vCPUs (AMD EPYC, Intel Xeon).", "r²SCAN optical spectrum in VASP, 4 runs (100 to 102 atoms): 605 to 2,158 s each on 16 vCPUs (AMD EPYC, Intel Xeon)."]}